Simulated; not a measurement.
{"formula": "Ba2Cu2IrO6", "space_group": "R-3m", "property": "lattice thermal conductivity", "of": {"temperature_K": 300}, "method": {"name": "harmonic phonons by finite displacements in r²SCAN", "program": "Our DFT code for the forces and phonopy 4.13 for the interpolation, with our own scripts for the force constants and sums", "known_error": "In our tests of r²SCAN, 11 of 136 crystals with a measured structure had an imaginary mode, and in 7 crystals whose lowest mode was at 20i to 73i cm⁻¹, VASP's lay within 9 cm⁻¹ of it."}, "notes": ["Its magnetic state has less symmetry than its space group, as has any distortion that comes with it, which can split modes, and where it makes two kinds of one named point, the softer is listed.", "The electrons are smeared by 0.15 eV, which weakens any anomaly that comes from the Fermi surface.", "The k-points can move a metal's low modes far: in our tests a denser mesh raised one by half in one metal, and made a large imaginary one real in another.", "The spectrum is that of this magnetic state, and weak moments that the real metal lacks could hide an instability.", "The values leave out spin–orbit coupling.", "The remaining notes are on the crystal's structure and ground state.", "r²SCAN binds monovalent Cu in oxides too weakly against divalent Cu and the metal, by about 0.1 eV for each Cu atom in our test against measurement. So it makes Cu₂O unstable against CuO and Cu, though the real one is stable.", "Without a U, r²SCAN can turn an insulating oxide or halide with moments into a metal.", "The magnetic orders were compared without spin–orbit coupling, which is strong on Ir, and can change which is lowest.", "r²SCAN can give a metal moments that are too large, or that the real one lacks, and can choose the wrong order."], "caution": "Some of these results are doubtful; see the notes after them.", "structure": {"cell": {"a": 5.878, "c": 15.642}, "sites": [["Ba", "6c", 0, 0, 0.2236], ["Cu", "6c", 0, 0, 0.4146], ["Ir", "3a", 0, 0, 0], ["O", "18h", 0.1507, 0.8493, 0.0788]], "relaxed_in": "r²SCAN", "starting_structure": "a calculated one from the Alexandria database"}, "values": {"conductivity_W_per_m_K": null}, "ground_state": {"method": "r²SCAN", "program": "our DFT code", "energy_above_hull_meV_per_atom": 68, "magnetic_order": "antiferromagnetic"}, "notes_on_the_results": {"notes": ["No conductivity was calculated, since the Boltzmann equation needs every phonon to be real.", "The imaginary modes weren't calculated again with more k-points, although too few can make one where the bands are steep.", "There are imaginary modes at 2 of the 6 wavevectors that were calculated. The lowest calculated mode is 90i cm⁻¹ at Γ. It has 100% of its kinetic energy on O, and moves the atoms mostly perpendicular to c. O moves furthest. So in r²SCAN the crystal would distort at 0 K, but that functional can invent such a mode in a magnetic metal. In our test it gave a stable ferromagnet (hcp Co) a mode of about 250i cm⁻¹ in two codes, where PBEsol has a real one at 266 cm⁻¹.", "The remaining notes are on the crystal's structure and ground state.", "A non-collinear magnetic order, of which none was calculated, is likely to be lower.", "In its magnetic order, a distortion shifts atoms by up to 0.01 Å, which is averaged out in the structure that is given."]}, "run_times": {"this_property": ["Our DFT code, r²SCAN single point, 92 runs (spin-polarised): from 30 s (22 atoms, 192 k-points) to 3.1 min (44 atoms, 96 k-points) on 16 vCPUs (AMD EPYC), summing to 2.1 h.", "phonopy, phonon spectrum and thermal properties from given force constants (11 atoms): 2 s on 4 vCPUs (AMD EPYC).", "phonopy, phonon density of states from given force constants (11 atoms): 2 s on 4 vCPUs (AMD EPYC).", "Together these used 34 vCPU-hours."]}}